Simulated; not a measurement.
{"formula": "HfZrO4", "space_group": "P2_1", "property": "point defect", "of": {"defect": "P on O's site", "site": ["O", "2a", 0.428, 0.1387, 0.3662]}, "method": {"name": "DD-RSH-CAM supercell at one k-point, with the atoms relaxed from where r²SCAN left them after a search in PBEsol, and corrected for its size, with r²SCAN's changes of energy in a larger supercell of 192 atoms", "program": "VASP 6.6.1, with our DFT code for the band gap and the permittivities, and pydefect 0.10.1 for the correction", "known_error": "This sort of defect wasn't checked systematically, but donors' levels deeper than 0.1 eV were 0.4 eV from measured ones on average, and anion vacancies' 0.2 eV; those tests had no larger supercell and no relaxation in the hybrid. This method failed a later check on impurities of many sorts, though it would have passed without the cases in Ge. It missed 6 of 24 measured levels, and we allowed at most a fifth. With each missed one put at a band edge, it was off by 19% of the gap on average, and a guess of mid-gap by 28%. That leaves out 82 more, which it hadn't settled or hadn't been run for. Of the 17 in hosts other than Ge it missed 3, and was off by 14%, against that guess's 25%."}, "notes": ["The remaining notes are on the crystal's structure and ground state.", "The gap in r²SCAN is typically 20 to 30% too narrow, by our tests."], "caution": "Some of these results are doubtful; see the notes after them.", "values": {"host_band_gap_eV": 6.74, "stable_charges": [3, 1, -1], "further_charges_may_be_stable": true, "transition_levels": [{"charges": "+3/+1", "above_valence_band_eV": 3.58, "below_conduction_band_eV": 3.15}, {"charges": "+1/-1", "above_valence_band_eV": 3.97, "below_conduction_band_eV": 2.77}]}, "structure": {"cell": {"a": 5.051, "b": 5.078, "c": 5.267, "beta": 90.03}, "sites": [["Hf", "2a", 0.2324, 0, 0.032], ["Zr", "2a", 0.2341, 0.5011, 0.4687], ["O", "2a", 0.0367, 0.2498, 0.7327], ["O", "2a", 0.0386, 0.7501, 0.7709], ["O", "2a", 0.428, 0.1387, 0.3662], ["O", "2a", 0.4338, 0.6433, 0.133]], "relaxed_in": "r²SCAN", "starting_structure": "an ordered model of a disordered alloy, made by putting other elements into a structure from the Materials Project or the Crystallography Open Database and relaxing it with the learned potential PET-OMat"}, "ground_state": {"method": "r²SCAN", "program": "our DFT code", "energy_above_hull_meV_per_atom": 19, "magnetic_order": "none"}, "notes_on_the_results": {"notes": ["Charges from +3 to −1 were calculated, in a supercell of 96 atoms whose images lie 10.5 Å apart. There, at one mean-value k-point, away from Γ, VASP relaxed 105 defect structures with PBEsol, and then, with r²SCAN, the best at each charge that the defect held. A relaxation stops, often at its first step in the second functional, once it is predicted to gain under 4 meV more in the first or 8 meV in the second, and that gain is counted. One that runs out of steps may have up to 50 meV left. The size correction (after Kumagai and Oba) uses a static permittivity of 20 to 26 by axis. Each of three sites of O had its own search through the charges. The numbers here are for the site O3, on which the defect costs least in r²SCAN, to within 0.05 eV, at a charge of +1. Of the four sites that O has, only three were calculated.", "VASP then relaxed the perfect cell and five of the defect's structures in DD-RSH-CAM, on the same lattice. The perfect cell's atoms moved by up to 0.06 Å, which gained 0.19 eV, and the defect's structures were given the same moves beforehand. The valence-band top is the perfect cell's highest level, moved by r²SCAN's step from its k-point to the true top. The gap of 6.74 eV is DD-RSH-CAM's by our DFT code on r²SCAN's structure, plus the 0.06 eV by which relaxing widened it at the cell's k-point. These values leave out spin–orbit coupling, which narrows the ground state's gap by 0.03 eV. DD-RSH-CAM's share of exact exchange falls from 100% at short range to 20% at long range, which is the inverse of the crystal's electronic permittivity, and is half way between at 0.3 Å. Where a band edge is made of d levels whose shell isn't full, DD-RSH-CAM's gap can be far too wide: by 1 to 3 eV in the monoxides from MnO to NiO (Liu et al., 2020, J. Phys.: Condens. Matter 32, 015502). In our tests it is 0.7 eV too wide in TiO₂, whose shell is empty, and in LiCoO₂, whose cobalt has no moment, it is 6.5 eV where HSE06 gives 4.2.", "With r²SCAN, VASP also relaxed the states that are stable or nearly so in a larger supercell, of 192 atoms whose images lie 14.3 Å apart, and corrected them likewise. That changed their energies by +0.14 eV at +3, 0.00 eV at +2, +0.03 eV at +1, +0.01 eV at 0 and +0.01 eV at −1. DD-RSH-CAM wasn't run in that cell, and its energies at those charges are given the same changes.", "As the Fermi level rises through the gap, the defect's charge goes from +3 to +1, then −1. (+3/+1) lies 3.58 eV above the valence-band top and 3.15 eV below the conduction-band bottom. It takes more than one electron at once (negative U), and there the charge +2 lies 0.49 eV higher. (+1/−1) lies 3.97 eV above the valence-band top and 2.77 eV below the conduction-band bottom. It takes more than one electron at once (negative U), and there the charge 0 lies 0.21 eV higher.", "Counting from the valence-band top, the study from r²SCAN's energies, in HSE06's gap of 5.7 eV, has (+3/+1) at 2.75 eV; (+1/−1) at 3.20 eV. That puts (+3/+1) 2.95 eV and (+1/−1) 2.50 eV below HSE06's conduction-band bottom.", "At a charge of −1, it has 3 Zr at 2.38 to 2.82 Å, 1 Hf at 2.43 Å and 6 O at 2.62 to 2.91 Å, where O had 2 Zr at 2.04 to 2.12 Å, 1 Hf at 2.15 Å and 5 O at 2.53 to 3.00 Å, and lies 0.6 Å off the site. At a charge of +1, it has 1 O at 1.70 Å, where O had 2 Zr at 2.04 to 2.12 Å and 1 Hf at 2.15 Å (of which 1 Hf is now 2.55 Å away and 2 Zr are now 2.46 to 2.52 Å away), and lies 0.8 Å off the site. At a charge of +3, it has 2 O at 1.63 Å, where O had 2 Zr at 2.04 to 2.12 Å and 1 Hf at 2.15 Å (of which 1 Hf is now 2.36 Å away and 2 Zr are now 2.48 to 3.42 Å away), and lies 1.2 Å off the site.", "The defect's own relaxation in DD-RSH-CAM gained 0.11 eV at +3, 0.12 eV at +2, 0.11 eV at +1, 0.07 eV at 0 and 0.07 eV at −1.", "The following capture's numbers are only for information, and aren't settled, since one of its two states isn't counted as stable. At a charge of −1 the defect can capture a hole from the valence-band top, which frees 3.76 eV. The atoms then move, by 2.2 amu^½ Å in mass-weighted distance, and give 0.87 eV to phonons, so the emission peaks at 2.89 eV. Of that relaxation, 0.32 eV is the correction for the cell's size, mostly for the ions' polarisation beyond it. The motion and its forces are only those within the cell. By the forces that set off that motion, the phonons' mean energy is 60 meV, and so the Huang–Rhys factor is 14. That makes the band 0.54 eV wide at half its height in the cold, and 0.59 eV at 300 K. The two states' parabolas cross 2.4 eV up, which is the classical barrier to capture without light. Any error in DD-RSH-CAM's gap passes into these energies. This capture is at the level (0/−1), 3.76 eV above the valence-band top and 2.98 eV below the conduction-band bottom. That isn't among the levels above, since the state at a charge of 0 misses being stable by 0.21 eV where it comes nearest. In that state, with one unpaired electron and 50% of the atoms' spin on one P, it has 2 Zr at 2.40 to 2.52 Å, 1 Hf at 2.48 Å and 5 O at 2.61 to 2.83 Å, where O had 2 Zr at 2.04 to 2.12 Å, 1 Hf at 2.15 Å and 4 O at 2.53 to 3.00 Å, and lies 0.5 Å off the site.", "The levels on the other sites are only for information, and are from r²SCAN's energies in the first supercell, counted from HSE06's valence-band top. On O1 it costs 0.19 eV less in mid-gap, and has (+3/+1) at 3.19 eV; (+1/−1) at 3.36 eV. On O2 it costs 0.07 eV more in mid-gap, and has (+3/+1) at 3.08 eV; (+1/−1) at 3.35 eV.", "No charge more positive than +3 was calculated, though it may reach one, so a level may be missing. Only the nearest neighbours are listed, so longer bonds may be left out. An element's sites are numbered in the order in which the structure lists them.", "The functionals r²SCAN, HSE06 and DD-RSH-CAM agree that this defect can turn positive (a donor level) or negative (an acceptor level), and that it is stable at a charge of +3, +1 and −1. A level counts here however deep it is, and needn't dope the crystal. Further charges may be stable in each. Of the levels that can be compared, (+3/+1) differs most: r²SCAN, HSE06 and DD-RSH-CAM put it 48%, 50% and 53% of the way up their gaps, and differ by 5% of the gap. These results aren't independent: each hybrid starts from r²SCAN's structures and spins and tries no other charge, and r²SCAN takes HSE06's band edges."]}, "run_times": {"this_property": ["Our DFT code, r²SCAN DFPT permittivity and Born charges with their ground state (12 atoms, 90 k-points, further k-points of its own for the field's response): 8 s on 16 vCPUs (AMD EPYC).", "Our DFT code, RPA@r²SCAN dielectric matrix at one q-point with its ground state (12 atoms, 4 k-points, 1,213 empty bands, 150 eV screening cutoff): 12 s on 16 vCPUs (AMD EPYC).", "Our DFT code, DD-RSH-CAM single point (12 atoms, 36 k-points): 28 s on 16 vCPUs (Intel Xeon).", "Our DFT code, DD-RSH-CAM's screened stand-in single point with band energies (12 atoms, 36 k-points, bands at 9 k-points): 82 s on 16 vCPUs (AMD EPYC).", "Our DFT code, r²SCAN single point (12 atoms, 90 k-points): 17 s on 4 vCPUs (Intel Xeon Platinum 8488C).", "Our DFT code, HSE06 single point with band energies (12 atoms, 36 k-points, bands at 9 k-points): 2.0 min on 16 vCPUs (AMD EPYC).", "Our DFT code, r²SCAN single point with band energies (12 atoms, 128 k-points, bands at 4 k-points): 21 s on 4 vCPUs (Intel Xeon).", "Our DFT code, r²SCAN DFPT Γ-point phonons, permittivity and Born charges with their ground state (12 atoms, 90 k-points, further k-points of its own for the field's response): 1.8 min on 4 vCPUs (Intel Xeon 6975P-C).", "pydefect, finite-size charge corrections, 116 runs: 1 to 4 s each on 4 vCPUs, summing to 4.4 min.", "Its runs, timed or not, include those on the perfect crystal, and the semilocal search for the defect's structures."]}}